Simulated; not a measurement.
{"formula": "NiP2O6", "space_group": "C2/c", "property": "band gap", "method": {"name": "HSE06, without phonons or spin–orbit coupling", "program": "dft", "known_error": "In our tests on 44 magnetic insulators of 3d metals, HSE06 missed the measured gap, mostly an edge of absorption, by 0.7 eV on average, and was usually too wide."}, "notes": ["Whether the gap is direct is judged in the zone of the magnetic cell, which is twice as large as the crystal's primitive cell and folds its bands.", "Excitations within a partly filled d shell can absorb light far below this gap.", "The remaining notes are on the crystal's structure and ground state.", "r²SCAN+U can choose the wrong magnetic order, or give one to a crystal that really has none."], "values": {"band_gap_eV": 5.95, "gap_type": "direct", "least_direct_gap_eV": 5.95, "sizes_of_the_largest_moments_within_atomic_spheres_μB": {"Ni": 1.76}}, "structure": {"cell": {"a": 11.643, "b": 8.23, "c": 9.891, "beta": 118.56}, "sites": [["Ni", "4c", 0.25, 0.25, 0], ["Ni", "4e", 0, 0.5569, 0.25], ["P", "8f", 0.0104, 0.2392, 0.4773], ["P", "8f", 0.1974, 0.0081, 0.6977], ["O", "8f", 0.0334, 0.3826, 0.4057], ["O", "8f", 0.0485, 0.2576, 0.9164], ["O", "8f", 0.0753, 0.1089, 0.1522], ["O", "8f", 0.146, 0.1451, 0.5674], ["O", "8f", 0.2002, 0.4158, 0.823], ["O", "8f", 0.2346, 0.0755, 0.8505]], "relaxed_in": "r²SCAN+U (U = 2.4 eV on Ni)", "starting_structure": "a calculated one from the Materials Project"}, "ground_state": {"method": "r²SCAN+U", "program": "dft", "energy_above_hull_meV_per_atom": 0, "band_gap_eV": 4.74, "magnetic_order": "antiferromagnetic"}, "run_times": {"this_property": ["HSE06 single point with band energies (72 atoms, 8 k-points, bands at 2 k-points, spin-polarised): 1.7 min on 32 vCPUs (AMD EPYC)."]}}